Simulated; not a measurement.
{"material": "amorphous Ge₃₆As₁₆Te₃₁Se₁₇", "nominal_atomic_percent": {"As": 16.0, "Ge": 36.0, "Se": 17.0, "Te": 31.0}, "how_its_cells_were_made": "A learned potential (a NEP) cooled 6 melts of about 100 atoms (starting temperature 1200 K) at 0.7 K/ps, under 0.3 GPa, and another, PET-MAD, annealed them. VASP, in r²SCAN+rVV10 without spin, then relaxed each glass's atoms and volume at 0 K. The melts were cooled under a load, which was chosen to bring six trial glasses near their measured densities. So fast a quench leaves more disorder than a real glass has, and the composition may really crystallise or unmix.", "cell": "Number 2 of 6. One cell's values scatter about the glass's.", "atoms_in_the_cell": {"As": 16, "Ge": 36, "Se": 17, "Te": 31}, "structure": {"method": "A learned potential's quench, last relaxed in r²SCAN+rVV10 by our DFT code.", "cubic_cell_side_angstrom": 14.416, "positions_angstrom": {"As": [[9.69, 6.11, 4.54], [1.76, 1.54, 2.99], [12.86, 12.72, 12.13], [5.56, 3.81, 9.62], [1.12, 2.22, 6.5], [4.36, 11.2, 13.97], [0.69, 6.4, 8.67], [0.17, 14.1, 3.1], [3.35, 7.39, 13.73], [8.41, 6.45, 2.41], [3.93, 5.05, 10.93], [6.31, 9.74, 13.9], [8.7, 11.44, 4.36], [1.87, 13.48, 13.86], [8.43, 3.11, 8.32], [8.4, 13.22, 0.12]], "Ge": [[1.8, 4.52, 9.84], [2.9, 9.63, 12.79], [3.04, 0.66, 1.04], [9.05, 6.8, 12.82], [6.87, 3.63, 11.67], [5.8, 9.29, 10.54], [10.01, 5.88, 0.55], [13.58, 11.12, 6.24], [3.73, 12.8, 8.47], [10.43, 3.92, 7.26], [1.79, 2.13, 8.92], [5.74, 11.21, 8.77], [8.06, 2.56, 1.02], [7.44, 5.45, 8.89], [12.97, 5.28, 9.15], [1.48, 11.2, 5.09], [11.13, 12.87, 8.5], [0.29, 9.52, 1.79], [2.92, 3.1, 12.2], [12.07, 6.39, 3.95], [7.47, 11.13, 1.16], [1.59, 7.43, 1.07], [11.5, 10.77, 11.49], [7.26, 8.52, 7.12], [2.48, 9.31, 10.37], [9.99, 5.8, 10.65], [12.0, 13.92, 5.15], [1.36, 1.08, 12.41], [9.59, 9.14, 13.36], [8.21, 13.1, 6.12], [6.39, 2.12, 13.6], [14.24, 14.15, 0.66], [1.08, 5.73, 4.43], [0.57, 8.15, 4.41], [2.88, 0.99, 5.13], [6.18, 14.12, 13.97]], "Se": [[12.28, 5.42, 11.41], [14.07, 6.09, 0.28], [13.48, 4.48, 4.03], [7.87, 8.62, 9.42], [5.55, 10.1, 6.63], [12.09, 11.73, 4.3], [4.09, 7.99, 9.25], [12.66, 1.11, 3.56], [0.92, 4.45, 12.12], [6.63, 6.25, 6.7], [9.95, 0.35, 5.98], [9.13, 11.02, 11.99], [12.82, 8.03, 5.54], [11.87, 8.77, 12.76], [0.31, 0.79, 10.27], [5.05, 14.05, 1.67], [2.27, 9.02, 5.85]], "Te": [[9.7, 9.79, 1.49], [6.63, 5.91, 12.99], [8.64, 0.32, 2.28], [1.57, 11.56, 9.34], [10.42, 3.34, 0.23], [11.08, 14.16, 10.89], [2.16, 11.26, 2.54], [9.71, 3.52, 4.78], [9.38, 9.37, 5.78], [8.1, 12.52, 8.69], [12.58, 2.85, 8.25], [2.52, 4.43, 6.25], [0.52, 10.4, 13.48], [5.02, 8.23, 1.21], [14.03, 2.14, 14.06], [13.64, 13.7, 7.19], [5.25, 2.09, 4.92], [9.34, 3.1, 10.79], [6.3, 11.08, 3.47], [12.0, 10.37, 9.02], [3.55, 12.86, 5.75], [12.18, 7.38, 1.42], [0.33, 7.91, 10.8], [4.13, 0.97, 9.2], [4.97, 12.87, 12.05], [6.92, 4.33, 2.55], [2.82, 5.59, 2.52], [10.88, 6.52, 7.99], [12.13, 12.71, 0.22], [4.1, 3.07, 0.2], [6.41, 0.43, 6.77]]}}, "density": {"method": "The volume that VASP's r²SCAN+rVV10 gave after the learned potential's quench.", "known_error": "It was about 4% under the measured density in 32 chalcogenide glasses and films.", "g_per_cm3": 5.05}, "thermal_conductivity": {"method": "Calculated by the harmonic theory of Allen and Feldman, in r²SCAN+rVV10 without spin, by our plane-wave PAW DFT code. That relaxed the cell's atoms again at its volume, to 0.003 eV/Å, and found its force constants by perturbation theory, at 300 eV and Γ. They were interpolated to 4×4×4 wavevectors. The long-ranged forces of the Born charges are left out in this cell, where the filled and empty levels at that k-point, which may be a defect's, lie within 0.5 eV, and the levels there are smeared by 0.05 eV. A mode's diffusivity sums its couplings to the others by the heat flux, and we gave that sum's delta function a Gaussian's standard deviation of 0.37 meV, which is four spacings of the lower half of the modes. The modes have Bose–Einstein statistics, and the structure is frozen at every temperature. Anharmonicity, the long free paths of sound waves, any electrons' heat and a film's interfaces are left out.", "known_error": "It usually reads low, and it failed its check on changes. For about 35 chalcogenide glasses and films at room temperature, it gave a median of about 0.75 of the measured value, and 0.6 to 1.15 for eight in ten. Most bulk selenides read about 0.7, as did Ge₂Sb₂Te₅, the best-measured film, while one laboratory's films and two Te-rich glasses mostly read high. It followed the changes among bulk Ge–Ga–Se glasses, but among like tellurides it did worse than assuming none. Other temperatures are unchecked, and many such glasses soften or crystallise below 600 K.", "at_300_k_w_per_m_k": 0.154, "along_x_y_and_z_at_300_k_w_per_m_k": [0.162, 0.148, 0.152], "by_temperature_w_per_m_k": {"100 K": 0.141, "150 K": 0.149, "200 K": 0.152, "250 K": 0.153, "300 K": 0.154, "400 K": 0.155, "500 K": 0.155, "600 K": 0.155}}, "run_times": ["r²SCAN+rVV10 relaxation, perturbation theory and Allen–Feldman sums in our DFT code (100 atoms): 967 s on 16 vCPUs (AMD EPYC)."]}